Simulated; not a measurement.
{"formula": "Y4IrPd2", "space_group": "R-3m", "property": "Bader charges", "method": {"name": "r²SCAN, with Bader's analysis of the density", "program": "our DFT code", "known_error": "In our tests on over 100 crystals, our DFT code's and VASP's mean charges of an element differed by 0.01 e in the median, and by about 0.3 e at most, in perchlorates, where our DFT code's match a calculation with all the electrons."}, "notes": ["A Bader charge is not an oxidation state: in a salt it's usually smaller, and in an alloy it also counts how the atoms share the space.", "Our own script averages the atoms' charges, and gives any maximum of the density on a bond between two like atoms of a non-metal or metalloid to those atoms.", "Electrons between the atoms, as in an electride, count as an atom's unless the density has a maximum there.", "The values leave out spin–orbit coupling."], "values": {"mean_charges_e": {"Y": 1.58, "Ir": -2.22, "Pd": -2.05}, "mean_basin_volumes_Å3": {"Y": 17.0, "Ir": 29.5, "Pd": 33.8}}, "structure": {"cell": {"a": 4.868, "c": 24.16}, "sites": [["Y", "6c", 0, 0, 0.1226], ["Y", "6c", 0, 0, 0.3734], ["Ir", "3a", 0, 0, 0], ["Pd", "6c", 0, 0, 0.2496]], "relaxed_in": "r²SCAN", "starting_structure": "a calculated one from the Alexandria database"}, "ground_state": {"method": "r²SCAN", "program": "our DFT code", "energy_above_hull_meV_per_atom": 77, "magnetic_order": "none"}, "run_times": {"this_property": ["Our DFT code, r²SCAN single point with Bader charges (7 atoms, 500 k-points): 19 s on 4 vCPUs (AMD EPYC)."]}}